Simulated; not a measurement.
{"formula": "Na3Li3Ti2F12", "space_group": "P-1", "property": "relaxed structure and formation energy", "method": {"name": "r²SCAN+U (U = 1.4 eV on Ti)", "program": "dft", "known_error": "On oxides and halides with a U in our tests, it missed measured formation enthalpies by 0.03 eV per atom and volumes by 1% on average. Its competing phases and elements may have used any of our builds. Put on one zero, their energies agreed within 0.13 meV per atom in nine of ten, but about one magnetic run in fifty ended in another state."}, "notes": ["A learned potential took the relaxation's first steps, and DFT finished it. No distortion of lower symmetry was looked for, except any that an order of spins or orbitals brings, so the crystal may be unstable against one.", "The hull is built from a list of measured and predicted phases of these elements, in the same method. Most of those were relaxed by a learned potential and then loosely by DFT, which in a few left the potential's cell as it was.", "The energies of the metals with a U, and of O₂, F₂ and Cl₂, each have a shift that is fitted to measured formation enthalpies.", "In our tests on fluorides of Cr and Co, the method favoured the metal's higher valence by about 0.2 eV per metal atom, which bears on the energy above the hull.", "A label such as Na1 counts that element's sites, in the structure's order.", "The formation energy is relative to bcc Na, bcc Li, Ti's fitted energy and F₂'s fitted energy.", "Our list of phases has no other structure of this formula, so none was compared.", "In our tests on five chlorides and bromides, the gap in r²SCAN with a U was up to 1.5 eV too narrow. We have tested no fluoride, whose gap may be several eV too narrow.", "r²SCAN+U can choose the wrong magnetic order, or give one to a crystal that really has none.", "A U can give moments to a compound with one d electron that really has none, as it does the metal SrVO₃, and VO₂, whose ions really pair.", "With a U, an order of the d orbitals can distort a crystal far more than it really does."], "caution": "Some of these results are doubtful; see the notes after them.", "structure": {"cell": {"a": 10.706, "b": 10.715, "c": 10.736, "alpha": 109.51, "beta": 109.24, "gamma": 109.44}, "sites": [["Na", "2i", 0.1228, 0.3724, 0.2454], ["Na", "2i", 0.1263, 0.7501, 0.3713], ["Na", "2i", 0.2477, 0.1233, 0.3736], ["Na", "2i", 0.2482, 0.6235, 0.8713], ["Na", "2i", 0.3746, 0.124, 0.7511], ["Na", "2i", 0.3758, 0.2526, 0.1257], ["Li", "2i", 0.1237, 0.8751, 0.7514], ["Li", "2i", 0.1258, 0.2505, 0.8747], ["Li", "2i", 0.2499, 0.3746, 0.6262], ["Li", "2i", 0.2506, 0.8742, 0.1252], ["Li", "2i", 0.3734, 0.6241, 0.2502], ["Li", "2i", 0.3762, 0.7527, 0.6264], ["Ti", "1a", 0, 0, 0], ["Ti", "1b", 0, 0, 0.5], ["Ti", "1c", 0, 0.5, 0], ["Ti", "1d", 0.5, 0, 0], ["Ti", "1e", 0.5, 0.5, 0], ["Ti", "1f", 0.5, 0, 0.5], ["Ti", "1g", 0, 0.5, 0.5], ["Ti", "1h", 0.5, 0.5, 0.5], ["F", "2i", 0.0223, 0.9005, 0.3205], ["F", "2i", 0.0265, 0.1194, 0.2031], ["F", "2i", 0.0818, 0.6788, 0.7029], ["F", "2i", 0.0867, 0.4088, 0.8856], ["F", "2i", 0.0929, 0.4145, 0.6168], ["F", "2i", 0.0975, 0.6769, 0.979], ["F", "2i", 0.1153, 0.9211, 0.5974], ["F", "2i", 0.1199, 0.2029, 0.0227], ["F", "2i", 0.1771, 0.5985, 0.4816], ["F", "2i", 0.1782, 0.5834, 0.2032], ["F", "2i", 0.1954, 0.0185, 0.1147], ["F", "2i", 0.2033, 0.1778, 0.5811], ["F", "2i", 0.2991, 0.9196, 0.3208], ["F", "2i", 0.3024, 0.3862, 0.4797], ["F", "2i", 0.3196, 0.0224, 0.9034], ["F", "2i", 0.3231, 0.2999, 0.9164], ["F", "2i", 0.3788, 0.9054, 0.5829], ["F", "2i", 0.3798, 0.4776, 0.3006], ["F", "2i", 0.4023, 0.8784, 0.0789], ["F", "2i", 0.4031, 0.5241, 0.8211], ["F", "2i", 0.4181, 0.8025, 0.8237], ["F", "2i", 0.4222, 0.6194, 0.0997], ["F", "2i", 0.476, 0.296, 0.3796], ["F", "2i", 0.4816, 0.1765, 0.5972]], "relaxed_in": "r²SCAN+U (U = 1.4 eV on Ti)", "before_relaxation": {"source": "a calculated one from the Materials Project", "space_group": "Ia-3d", "cell": {"a": 12.65}, "sites": [["Na", "24c", 0.125, 0, 0.25], ["Li", "24d", 0.375, 0, 0.25], ["Ti", "16a", 0, 0, 0], ["F", "96h", 0.0289, 0.0492, 0.647]]}}, "values": {"formation_energy_eV_per_atom": -3.362, "energy_above_hull_meV_per_atom": 0, "band_gap_eV": 2.05, "gap_is_direct": true, "least_direct_gap_eV": 2.05, "density_g_per_cm3": 2.89, "volume_Å3_per_atom": 11.88, "magnetic_order": "ferromagnetic", "kind_of_order_is_decided_in_this_method": false, "net_moment_μB_per_formula_unit": 2.0, "dimensions_of_bonding": 3, "is_polar": false, "nearest_neighbours_Å": {"Li–F": 1.83, "Ti–F": 1.94, "Na–F": 2.35}, "neighbours": {"Na1, Na2, Na3, Na4, Na5 and Na6": "8 F at 2.35 to 2.57 Å", "Li1, Li2, Li3, Li4, Li5 and Li6": "4 F at 1.83 to 1.86 Å [LiF₄ tetrahedron, angles 99 to 116°]", "Ti1, Ti2, Ti3, Ti4, Ti5, Ti6, Ti7 and Ti8": "6 F at 1.94 to 2.01 Å [TiF₆ octahedron, angles 85 to 95°]", "F1, F2, F3, F4, F5, F6, F7, F8, F9, F10, F11, F12, F13, F14, F15, F16, F17, F18, F19, F20, F21, F22, F23 and F24": "1 Li at 1.83 to 1.86 Å, 1 Ti at 1.94 to 2.01 Å and 2 Na at 2.35 to 2.57 Å"}, "shortest_distances_of_other_pairs_Å": {"Na–Li": 3.07, "Na–Ti": 3.43, "Li–Ti": 3.43, "Na–Na": 3.76, "Li–Li": 3.77}, "lowest_mixture_of_other_formulas": [{"formula": "NaTiF4", "space_group": "Pbcn", "share_of_atoms": 0.45, "formation_energy_eV_per_atom": -3.501, "structure_is_from": "the Materials Project"}, {"formula": "LiF", "space_group": "Fm-3m", "share_of_atoms": 0.3, "formation_energy_eV_per_atom": -3.182, "structure_is_from": "the Materials Project"}, {"formula": "Na3TiF6", "space_group": "P2_1/c", "share_of_atoms": 0.25, "formation_energy_eV_per_atom": -3.308, "structure_is_from": "the Materials Project"}], "energy_above_that_mixture_meV_per_atom": -5}, "measured": ["Measured at an unlisted temperature, in space group Ia-3d: a = 12.498 Å (Comptes Rendus Hebdomadaires des Seances de l'Academie des Sciences, Serie C, Sciences Chimiques 265, 1244, 1967; COD 1000209). The relaxed volume is 2.6% smaller. Only the cell is compared, since that entry's coordinates are uncertain. The relaxed crystal is less symmetric than the measured one: its cell's shape differs by strains of up to 0.4%.", "Measured on Na3Li3Ti2F12 (garnet, Ia-3d): density 2.88 g/cm³ (powder, experimental density, not X-ray).", "Measured on Na3Li3Ti2F12 (Ia-3d): volume 12.20 Å³/atom (diffraction)."], "notes_on_the_results": {"notes": ["The lowest orders that were compared lie within 1 meV per magnetic atom of each other, so in this method the crystal would order only below about 10 K, if at all, unless other pairs of spins couple more strongly.", "The crystal's structure is within 0.1 Å of space group Ia-3d.", "The crystal's relaxation began in space group Ia-3d with 80 atoms in the primitive cell, and didn't keep that symmetry.", "Through its 8 F, each Na shares edges with 4 Na, 2 Li and 4 Ti, and corners with 4 Li. Through its 4 F, each Li shares edges with 2 Na, and corners with 4 Na and 4 Ti. Through its 6 F, each Ti shares edges with 6 Na, and corners with 6 Li.", "The relaxed crystal is itself among the listed phases, one from the Materials Project, and the Materials Project or the COD lists a sample in its space group.", "The magnetic order is undecided, since the lowest states are too close to rank with confidence.", "Occupations of the d shells' natural orbitals, out of 1 for each spin, with U = 1.4 eV on Ti: Ti8, majority 0.99, 0.19, 0.17, 0.10, 0.09 and minority 0.18, 0.17, 0.09, 0.08, 0.07; Ti6, majority 0.99, 0.20, 0.17, 0.10, 0.09 and minority 0.18, 0.16, 0.09 × 2, 0.07; Ti3, majority 0.99, 0.19, 0.18, 0.10, 0.09 and minority 0.18, 0.17, 0.09, 0.08, 0.07; Ti5, majority 0.99, 0.19, 0.17, 0.10, 0.09 and minority 0.18, 0.17, 0.09, 0.08, 0.07. Other sites are left out.", "The electrons with a U may settle in several states, and this is the lowest that a search found in this cell. The orbitals with a U have less symmetry than the starting structure, and the atoms were free to follow.", "The band gap is direct, at Γ. Both edges of the gap belong to the majority spin."]}, "run_times": {"relaxation_and_ground_state": ["The learned potential PET-MAD, first guess at the structure, which DFT may not use (80 atoms): 22 s on 4 vCPUs (AMD EPYC).", "r²SCAN+U single point (80 atoms, 3×3×3 k-mesh, spin-polarised): 45 s on 16 vCPUs (AMD EPYC).", "r²SCAN+U search for the lowest filling of the orbitals, 3 runs (80 atoms, spin-polarised, light settings): from 7.8 min (8 k-points) to 34 min (2×2×2 k-mesh) on 16 vCPUs (AMD EPYC), summing to 62 min.", "r²SCAN+U single point, 60 runs: from 14 s (80 atoms, 8 k-points, light settings) to 58 min (160 atoms, 32 k-points, spin-polarised) on 16 vCPUs, summing to 3.0 h.", "r²SCAN+U relaxation, 6 runs (80 atoms, spin-polarised): from 3.6 min (18 k-points, 2 steps) to 23 min (3×3×3 k-mesh, 23 steps) on 16 vCPUs, summing to 70 min.", "r²SCAN+U relaxation (160 atoms, 32 k-points, spin-polarised, 2 steps): 36 min on 32 vCPUs (Intel Xeon).", "r²SCAN+U relaxation, unconverged (80 atoms, 18 k-points, spin-polarised, 30 steps): 23 min on 16 vCPUs (AMD EPYC).", "r²SCAN+U single point with band energies, 2 runs (80 atoms, 4×4×4 k-mesh, spin-polarised): 2.4 min (bands at 15 k-points) and 2.6 min (bands at 36 k-points) on 16 vCPUs (Intel Xeon).", "Together these used 109 vCPU-hours."]}}